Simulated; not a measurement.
{"formula": "Li2CrPaSe4", "space_group": "P2/m", "property": "magnetic ground state among collinear orders", "method": {"name": "r²SCAN", "program": "dft", "known_error": "On compounds of Ce, Yb and the actinides in our tests, it told rightly whether a magnet has a net moment or is an antiferromagnet in 29 of 41, and gave moments to 30 of 43 that have no magnetic order. Its competing phases and elements may have used any of our builds. Put on one zero, their energies agreed within 0.13 meV per atom in nine of ten, but about one magnetic run in fifty ended in another state."}, "notes": ["The moments are spins alone, and a site's is that within a sphere whose radius is about 0.4 of its atom's shortest bond.", "A label such as Se1 counts that element's sites, in the structure's order.", "The values with spin–orbit coupling rest on a further run, with no atom moved and the spins started along c. All the others leave it out.", "The polarisation is averaged over about 0.1 eV.", "Few compounds of Pa have been made, so a missing competing phase is likelier than usual.", "A partly filled 5f shell has several states in r²SCAN, and a calculation can end in one that is up to 0.1 eV per atom above the lowest, with another gap and another ranking of the magnetic orders.", "The moments on protactinium are the spins alone, without the orbital moment, which opposes the spin and is usually as large or larger. The real moments on protactinium, and their order, may be quite different, or they may vanish.", "Without a U, r²SCAN can turn an insulating sulfide or selenide with moments into a metal, as r²SCAN did GaV₄S₈ in our tests, though most such metals had no gap in HSE06 either.", "r²SCAN can give a metal moments that are too large, or that the real one lacks, and can choose the wrong order.", "r²SCAN puts the magnetic metals Cr, Fe and Co too low in energy beside many of their compounds, so this crystal's energy above the hull may be too high."], "caution": "Some of these results are doubtful; see the notes after them.", "values": {"magnetic_order": "ferromagnetic", "kind_of_order_is_decided_in_this_method": false, "net_moment_μB_per_formula_unit": 5.0, "magnetisation_T": 0.34, "site_moments_μB": {"Cr": 3.58, "Pa": 0.89, "Se1": -0.07}, "spin_polarisation_at_fermi_level_percent": 100, "whole_band_gap_of_the_insulating_spin_eV": 2.44, "with_spin_orbit": {"sizes_of_spin_moments_μB": {"Cr": 3.57, "Pa": 0.83}, "net_spin_moment_μB_per_formula_unit": 4.96}, "without_it_on_the_same_k_points": {"sizes_of_spin_moments_μB": {"Cr": 3.56, "Pa": 0.89}, "net_spin_moment_μB_per_formula_unit": 5.0}, "list_of_orders": [{"order": "parallel spins", "energy_meV_per_magnetic_atom": 0}, {"order": "spins opposed in none of the Cr–Cr pairs at 3.89 Å, none of the Cr–Pa pairs at 3.92 Å, all at 6.92 Å and all of the Cr–Cr pairs at 6.96 Å", "energy_meV_per_magnetic_atom": 3.3}, {"order": "spins opposed in none of the Cr–Cr pairs at 3.89 Å, half of the Cr–Pa pairs at 3.92 Å, half at 6.92 Å and none of the Cr–Cr pairs at 6.96 Å", "energy_meV_per_magnetic_atom": 20}, {"order": "Cr opposed to Pa (spins opposed in none of the Cr–Cr pairs at 3.89 Å, all of the Cr–Pa pairs at 3.92 Å, all at 6.92 Å and none of the Cr–Cr pairs at 6.96 Å) (0.6 μB on Pa)", "energy_meV_per_magnetic_atom": 23}, {"order": "spins opposed in all of the Cr–Cr pairs at 3.89 Å, half of the Cr–Pa pairs at 3.92 Å, half at 6.92 Å and all of the Cr–Cr pairs at 6.96 Å", "energy_meV_per_magnetic_atom": 37}]}, "structure": {"cell": {"a": 6.817, "b": 3.89, "c": 6.963, "beta": 109.71}, "sites": [["Li", "1a", 0, 0, 0], ["Li", "1e", 0.5, 0.5, 0], ["Cr", "1f", 0, 0.5, 0.5], ["Pa", "1g", 0.5, 0, 0.5], ["Se", "2m", 0.223, 0, 0.7272], ["Se", "2n", 0.2499, 0.5, 0.2303]], "relaxed_in": "r²SCAN", "starting_structure": "a calculated one from the Alexandria database"}, "ground_state": {"method": "r²SCAN", "program": "dft", "energy_above_hull_meV_per_atom": 36}, "notes_on_the_results": {"notes": ["By their coarse meshes of k-points, the list's energies can be several meV off.", "The magnetic order is undecided, since the lowest states are too close to rank with confidence. One of them has opposed spins and no net moment, and the values are for another.", "This is the lowest state found from 11 collinear starts. The list's distances and energies, per Cr or Pa atom, are from rougher runs with fewer k-points, on the structure relaxed from parallel spins. With the two compared states relaxed and with the full k-points, the best other state lies 3.8 meV per Cr or Pa atom higher. The list leaves out further states, from +21 up.", "It is a half-metal, with its gap in the minority spin. r²SCAN puts the filled 5f levels of protactinium too high and the empty ones too low, which can close a gap, and then makes its magnetic order and spin polarisation unreliable."]}}